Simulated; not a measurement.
{"formula": "ZrH2I2Br2", "space_group": "C2/m", "property": "effective masses", "method": {"name": "r²SCAN+rVV10 without spin–orbit coupling or phonons, as the bare bands' conductivity masses, averaged over each edge's carriers at 300 K", "program": "The DFT code and BoltzTraP2 26.3.1", "known_error": "We have no test on bands as narrow as its holes', whose masses depend strongly on the functional, and whose real carriers often hop as small polarons, while in our tests the electrons' masses of 12 semiconductors were 8% off HSE06's."}, "notes": ["A carrier's mass is the harmonic mean over directions.", "The distance to the next band is the least at one k-point, among the states within 0.1 eV of the edge.", "Spin–orbit coupling on its heavy atoms can change the masses markedly.", "Values are capped at 50 mₑ. A heavier mass is only rough, and the interpolation's noise can make it far too light.", "Coordinates of k are in the reciprocal axes of the conventional cell.", "The remaining notes are on the crystal's structure and ground state.", "The gap of a halide in r²SCAN+rVV10 is typically 25 to 35% too narrow, by our tests.", "With spin–orbit coupling a gap in r²SCAN+rVV10 is usually too narrow, so it needn't be nearer the real one than the gap without."], "structure": {"cell": {"a": 13.634, "b": 4.095, "c": 9.535, "beta": 131.55}, "sites": [["Zr", "2a", 0, 0, 0], ["H", "4i", 0.0349, 0, 0.5215], ["I", "4i", 0.432, 0, 0.142], ["Br", "4i", 0.2341, 0, 0.3113]], "relaxed_in": "r²SCAN+rVV10", "starting_structure": "a calculated one from the Alexandria database"}, "values": {"electron_mass_mₑ": 0.76, "electron_masses_by_direction_mₑ": {"along b": 0.27, "along a": 4.4, "normal to the ab plane": "over 50"}, "electron_density_of_states_mass_mₑ": 3.1, "effective_density_of_conduction_states_at_300_K_per_cm3": 1.3e+20, "conduction_bottom_at": "zone-boundary point k = (1, 0, −0.5)", "distance_to_the_next_conduction_band_eV": 1.52, "hole_mass_mₑ": 3.3, "hole_masses_by_direction_mₑ": {"at 2° from the normal to the bc plane": 2.5, "along b": 3.2, "at 2° from c": 5.3}, "hole_density_of_states_mass_mₑ": 7.5, "effective_density_of_valence_states_at_300_K_per_cm3": 5.2e+20, "valence_top_at": "zone-boundary point k = (1, 0, 0)", "distance_to_the_next_valence_band_eV": 0.05}, "ground_state": {"method": "r²SCAN+rVV10", "program": "dft", "energy_above_hull_meV_per_atom": 47, "magnetic_order": "none"}, "notes_on_the_results": {"notes": ["The conduction band comes within 0.02 eV of its bottom at the zone-boundary point k = (1, 0, 0) too.", "Electrons, whose edge lies at the zone-boundary point k = (1, 0, −0.5): 0.27 mₑ along b, 4.44 along a and 1300 normal to the ab plane, with a harmonic mean of 0.76. Their band comes within 0.02 eV of that edge at the zone-boundary point k = (1, 0, 0), where the gap counts as direct. Their density-of-states mass, with all bands and valleys, is 3.06 mₑ. At the edge's own wavevector, the next band lies 1.69 eV higher. Among the states within 0.1 eV of the edge, that vertical distance falls to about 1.52 eV."]}, "run_times": {"this_property": ["r²SCAN+rVV10 single point with band energies, 2 runs (7 atoms, 48 k-points): 7 s (bands at 1 k-point) and 15 s (bands at 86 k-points) on 4 vCPUs (Intel Xeon).", "r²SCAN+rVV10 single point with band energies, 4 runs (7 atoms, 48 k-points): from 6 s (bands at 257 k-points) to 16 s (bands at 320 k-points) on 16 vCPUs (Intel Xeon), summing to 42 s.", "BoltzTraP2, band interpolation and Boltzmann transport (7 atoms, 5 bands, 603 irreducible k-points): 8 s on 4 vCPUs (Intel Xeon).", "Together these used 13 vCPU-minutes."]}}